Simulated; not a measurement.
{"material": "amorphous BeSiO₃ on SiGe", "family": "amorphous insulators on silicon, germanium and other cubic channels", "design": {"channel": "SiGe", "host": "Be", "guest": "Si", "share": 0.5, "nitrogen": 0}, "what": "one periodic stack of amorphous BeSiO₃ and SiGe(001), with two interfaces", "formula": "Be30Ge44O106Si74", "method": "A stack is periodic, with two abrupt interfaces on SiGe(001), and has no native oxide, interlayer, hydrogen or fixed charge. The insulator has just enough extra anions to take the electrons of the faces' cut bonds. The channel is an unstrained, ordered cell of eight atoms, and not a random alloy. The insulator was melted and quenched between the faces by the learned potential PET-MAD, with every mass set to 25 u, under restraints that keep the channel whole, its back bonds free of anions, the anions apart and the film unpolarised. Then r²SCAN relaxed it for up to about eight steps at one k-point, with the channel's inner planes held, and lined up the two sides by the potentials at their atoms. The insulator's edges are medians over 6 cells of the glass alone, which PET-MAD quenched and r²SCAN relaxed. They are from PBE0 with 1/ε∞ of exact exchange, in one snapshot of PET-MAD's zero-point and 300 K vibrations. The channel's edges are HSE06's at r²SCAN's lattice, with the valence edge raised as spin–orbit coupling raises r²SCAN's. The code is our DFT code, but for the channel's lattice and spin–orbit shift and the glass's ε∞, which are VASP's.", "check_against_measurements": {"summary": "This method failed its check, against internal photoemission from one group on 12 channels and photoemission from seven groups on silicon. Between channels, a change in the insulator's conduction edge over the channel's valence edge was 0.68 eV off (root mean square), where 0.5 was allowed and predicting no change gives 0.70. A change of insulator was 0.69 eV off for electrons, against 0.64, and 0.87 for holes, against 0.92. Without silica, both were about twice as far off as predicting no change. Against internal photoemission, the conduction edges of insulators other than silica lay 0.5 eV too low on silicon, on average, and 0.5 eV too high on germanium. Barriers for holes were 0.7 eV too high on average, and Al₂O₃'s and HfO₂'s on silicon 0.9 to 2.3 eV too high. Nine of the alloy channels weren't compared, SiGe among them. The channel's gap, which the barrier for electrons subtracts, is unchecked, as are the density, the permittivity and the bonds.", "properties": {}}, "caveats": ["The potential feels no long-range field, and it sets where the ions near the interface end up, and so the interface's dipole. Melting eight pairs again in r²SCAN moved their mean barriers by up to 0.7 eV, and the standard errors leave that out.", "A stack has a gap if r²SCAN gives it over 0.3 eV at its one k-point. The others are averaged in, and the mean is unsound if they are the majority.", "By our own rule, a cell is partly crystallised if its cations' strongest Bragg peak is over half a perfect crystal's. Glassy ones have 0.15 to 0.4 of it, and some lie between.", "The hybrid's gaps of these glasses can miss those of real films by about 2 eV either way. Silica's is 9.9 eV against a measured 8.9 (Afanas'ev and Stesmans, 2000)."], "this_stack": {"electron_barrier_ev": 2.999, "hole_barrier_ev": 5.103, "r2scan_gap_at_one_k_point_ev": 0.984}, "mean_of_all_stacks": {"electron_barrier_ev": 3.663, "hole_barrier_ev": 4.439, "percent_with_a_gap": 90.0}, "partly_crystallised": false, "strongest_bragg_peak_of_the_cations": 0.162, "mean_atom_of_the_channel_faces": {"bonds_to_insulator_anions": 2.0, "bonds_to_insulator_cations": 0.062, "bonds_along_the_face": 0.0, "share_with_under_four_bonds": 0.0}, "largest_force_left_ev_angstrom": 0.054, "quench_ps": 14.1, "structure_from_learned_potential": {"lattice_angstrom": [[11.106, 0.0, 0.0], [0.0, 11.106, 0.0], [0.0, 0.0, 33.252]], "sites_fractional": [["Si", 0.0558, 0.0348, 0.4215], ["Ge", 0.2318, 0.2695, 0.4135], ["Si", 0.9575, 0.4663, 0.4218], ["Ge", 0.2535, 0.7771, 0.4074], ["Si", 0.4675, 0.9694, 0.4227], ["Ge", 0.7381, 0.2589, 0.4213], ["Si", 0.5262, 0.5155, 0.4156], ["Ge", 0.7187, 0.7382, 0.4186], ["Si", 0.0988, 0.3854, 0.373], ["Ge", 0.3861, 0.1305, 0.38], ["Si", 0.1236, 0.8993, 0.3695], ["Ge", 0.3764, 0.6204, 0.3761], ["Si", 0.6234, 0.3773, 0.3734], ["Ge", 0.8767, 0.118, 0.3844], ["Si", 0.6055, 0.8755, 0.3766], ["Ge", 0.88, 0.6302, 0.3812], ["Si", 0.9933, 0.2411, 0.3352], ["Ge", 0.258, 0.016, 0.3321], ["Si", 0.0026, 0.7534, 0.3356], ["Ge", 0.2419, 0.5004, 0.3344], ["Si", 0.5029, 0.2507, 0.3343], ["Ge", 0.7459, 0.999, 0.3379], ["Si", 0.4984, 0.7463, 0.3335], ["Ge", 0.753, 0.5069, 0.335], ["Si", 0.1223, 0.125, 0.2922], ["Ge", 0.3778, 0.375, 0.2922], ["Si", 0.1223, 0.625, 0.2922], ["Ge", 0.3778, 0.875, 0.2922], ["Si", 0.6223, 0.125, 0.2922], ["Ge", 0.8778, 0.375, 0.2922], ["Si", 0.6223, 0.625, 0.2922], ["Ge", 0.8778, 0.875, 0.2922], ["Si", 0.0027, 0.0, 0.2505], ["Ge", 0.2472, 0.25, 0.2505], ["Si", 0.0027, 0.5, 0.2505], ["Ge", 0.2472, 0.75, 0.2505], ["Si", 0.5027, 0.0, 0.2505], ["Ge", 0.7472, 0.25, 0.2505], ["Si", 0.5027, 0.5, 0.2505], ["Ge", 0.7472, 0.75, 0.2505], ["Si", 0.1223, 0.375, 0.2087], ["Ge", 0.3778, 0.125, 0.2087], ["Si", 0.1223, 0.875, 0.2087], ["Ge", 0.3778, 0.625, 0.2087], ["Si", 0.6223, 0.375, 0.2087], ["Ge", 0.8778, 0.125, 0.2087], ["Si", 0.6223, 0.875, 0.2087], ["Ge", 0.8778, 0.625, 0.2087], ["Si", 0.0027, 0.25, 0.167], ["Ge", 0.2472, 0.0, 0.167], ["Si", 0.0027, 0.75, 0.167], ["Ge", 0.2472, 0.5, 0.167], ["Si", 0.5027, 0.25, 0.167], ["Ge", 0.7472, 0.0, 0.167], ["Si", 0.5027, 0.75, 0.167], ["Ge", 0.7472, 0.5, 0.167], ["Si", 0.1223, 0.125, 0.1252], ["Ge", 0.3778, 0.375, 0.1252], ["Si", 0.1223, 0.625, 0.1252], ["Ge", 0.3778, 0.875, 0.1252], ["Si", 0.6223, 0.125, 0.1252], ["Ge", 0.8778, 0.375, 0.1252], ["Si", 0.6223, 0.625, 0.1252], ["Ge", 0.8778, 0.875, 0.1252], ["Si", 0.0033, 0.996, 0.0849], ["Ge", 0.25, 0.2552, 0.0816], ["Si", 0.0108, 0.4969, 0.0832], ["Ge", 0.2484, 0.7517, 0.0829], ["Si", 0.505, 0.0015, 0.0812], ["Ge", 0.7524, 0.2445, 0.0845], ["Si", 0.5012, 0.5008, 0.084], ["Ge", 0.7514, 0.7506, 0.0843], ["Si", 0.1346, 0.3856, 0.0373], ["Ge", 0.3876, 0.1386, 0.0394], ["Si", 0.1151, 0.873, 0.042], ["Ge", 0.3857, 0.6312, 0.0418], ["Si", 0.6245, 0.3706, 0.046], ["Ge", 0.8914, 0.1254, 0.0431], ["Si", 0.6348, 0.8761, 0.0408], ["Ge", 0.8963, 0.6359, 0.0455], ["Si", 0.028, 0.235, 0.0021], ["Ge", 0.2294, 0.0241, 0.0075], ["Si", 0.0161, 0.7361, 0.9954], ["Ge", 0.2473, 0.5388, 0.9937], ["Si", 0.5426, 0.2395, 0.9982], ["Ge", 0.7524, 0.0178, 0.9962], ["Si", 0.5434, 0.7235, 0.0037], ["Ge", 0.757, 0.5055, 0.0124], ["Be", 0.9867, 0.4608, 0.5505], ["O", 0.7822, 0.6202, 0.6094], ["Si", 0.234, 0.945, 0.8493], ["O", 0.5952, 0.6729, 0.7597], ["O", 0.8893, 0.3676, 0.5576], ["O", 0.5858, 0.5031, 0.8172], ["O", 0.96, 0.9302, 0.7459], ["O", 0.0168, 0.6828, 0.89], ["Be", 0.0228, 0.3317, 0.6456], ["Si", 0.8824, 0.6743, 0.5781], ["Si", 0.6391, 0.5345, 0.7735], ["Be", 0.1602, 0.7095, 0.8783], ["Si", 0.4741, 0.7448, 0.7394], ["Si", 0.557, 0.7547, 0.9146], ["Be", 0.6667, 0.7505, 0.7231], ["O", 0.3019, 0.0032, 0.7354], ["O", 0.7405, 0.0273, 0.8578], ["Be", 0.8618, 0.6209, 0.7379], ["Be", 0.1969, 0.083, 0.7316], ["Si", 0.2648, 0.6509, 0.692], ["O", 0.1582, 0.5709, 0.7121], ["O", 0.069, 0.9571, 0.4625], ["Si", 0.0527, 0.4739, 0.7168], ["O", 0.5891, 0.1298, 0.9056], ["O", 0.137, 0.7331, 0.4419], ["O", 0.6669, 0.188, 0.7476], ["O", 0.962, 0.4156, 0.9006], ["O", 0.1762, 0.8145, 0.8462], ["Be", 0.4293, 0.2989, 0.6913], ["O", 0.2015, 0.4345, 0.8168], ["O", 0.2337, 0.5771, 0.8778], ["O", 0.3843, 0.7958, 0.6164], ["Be", 0.2207, 0.2691, 0.6029], ["Be", 0.1074, 0.072, 0.6496], ["O", 0.5046, 0.058, 0.7758], ["Si", 0.2378, 0.8939, 0.9273], ["O", 0.7749, 0.3359, 0.6995], ["O", 0.9432, 0.7925, 0.5973], ["O", 0.4071, 0.7858, 0.5378], ["O", 0.903, 0.3957, 0.637], ["O", 0.2504, 0.4091, 0.6002], ["Be", 0.6383, 0.4108, 0.6969], ["O", 0.9861, 0.1691, 0.9009], ["Si", 0.8897, 0.8151, 0.7642], ["O", 0.6777, 0.6733, 0.9135], ["Si", 0.2931, 0.708, 0.5234], ["Si", 0.6259, 0.2681, 0.9145], ["Si", 0.0859, 0.8182, 0.4779], ["Si", 0.7713, 0.2001, 0.7154], ["Si", 0.6694, 0.5474, 0.6256], ["O", 0.428, 0.8352, 0.7728], ["O", 0.9424, 0.7884, 0.9585], ["O", 0.9281, 0.065, 0.8106], ["Be", 0.576, 0.3078, 0.6254], ["Si", 0.0412, 0.2977, 0.8846], ["Si", 0.6772, 0.015, 0.9018], ["O", 0.2331, 0.7502, 0.9221], ["O", 0.4908, 0.1646, 0.5225], ["Si", 0.5262, 0.3839, 0.8379], ["O", 0.936, 0.9212, 0.8767], ["Si", 0.8287, 0.0831, 0.6351], ["Si", 0.354, 0.4683, 0.4825], ["Si", 0.9688, 0.0675, 0.7622], ["O", 0.295, 0.1765, 0.579], ["O", 0.4696, 0.4464, 0.4551], ["O", 0.8027, 0.7563, 0.7289], ["O", 0.2978, 0.9428, 0.9685], ["O", 0.1297, 0.1577, 0.4327], ["O", 0.9219, 0.5338, 0.706], ["O", 0.7047, 0.5238, 0.6727], ["Si", 0.0625, 0.4124, 0.8087], ["Be", 0.9896, 0.8112, 0.913], ["Si", 0.8172, 0.8072, 0.5075], ["O", 0.5455, 0.3063, 0.9542], ["Si", 0.5287, 0.1976, 0.7643], ["O", 0.9875, 0.5807, 0.5692], ["Be", 0.3271, 0.6401, 0.914], ["O", 0.433, 0.2443, 0.7324], ["Si", 0.3858, 0.9754, 0.7729], ["Be", 0.5661, 0.1425, 0.4834], ["Be", 0.8319, 0.4504, 0.678], ["O", 0.3576, 0.4246, 0.5293], ["O", 0.4042, 0.9999, 0.5771], ["O", 0.1867, 0.8023, 0.5133], ["O", 0.9357, 0.2752, 0.9662], ["O", 0.1134, 0.6304, 0.9877], ["O", 0.5443, 0.3428, 0.6683], ["O", 0.9689, 0.029, 0.6383], ["O", 0.0248, 0.491, 0.4633], ["O", 0.2557, 0.6177, 0.5606], ["O", 0.1103, 0.235, 0.628], ["O", 0.0953, 0.9325, 0.9234], ["Be", 0.2801, 0.0437, 0.5956], ["O", 0.3956, 0.407, 0.8575], ["Be", 0.4216, 0.6585, 0.6276], ["O", 0.3584, 0.8759, 0.4335], ["O", 0.1227, 0.4275, 0.5323], ["O", 0.5561, 0.8, 0.7037], ["O", 0.6187, 0.6162, 0.4315], ["O", 0.7957, 0.489, 0.9588], ["O", 0.1811, 0.3395, 0.8886], ["O", 0.7885, 0.9282, 0.5316], ["Be", 0.0742, 0.1301, 0.8192], ["O", 0.5277, 0.0291, 0.4601], ["O", 0.6628, 0.2255, 0.465], ["O", 0.6342, 0.1274, 0.9962], ["O", 0.4461, 0.6925, 0.8938], ["O", 0.1471, 0.1283, 0.6918], ["Be", 0.7172, 0.9225, 0.5706], ["O", 0.3053, 0.3249, 0.6692], ["O", 0.1284, 0.1382, 0.9866], ["O", 0.6835, 0.4016, 0.6062], ["O", 0.765, 0.1045, 0.6781], ["O", 0.8243, 0.8577, 0.8056], ["O", 0.5993, 0.4447, 0.7398], ["O", 0.078, 0.3633, 0.6868], ["O", 0.7827, 0.9656, 0.6109], ["O", 0.9772, 0.5152, 0.8309], ["O", 0.5097, 0.7812, 0.9615], ["Si", 0.4569, 0.8577, 0.5771], ["O", 0.1269, 0.053, 0.8532], ["Be", 0.8699, 0.1758, 0.9322], ["O", 0.526, 0.275, 0.8062], ["O", 0.6073, 0.3555, 0.8772], ["O", 0.0358, 0.4173, 0.7617], ["Si", 0.8566, 0.9617, 0.839], ["Be", 0.3041, 0.4396, 0.6436], ["Si", 0.823, 0.343, 0.5985], ["O", 0.2096, 0.9828, 0.6278], ["O", 0.3274, 0.537, 0.9499], ["O", 0.3701, 0.6534, 0.7258], ["O", 0.314, 0.9974, 0.814], ["O", 0.6475, 0.6187, 0.9914], ["O", 0.7384, 0.8001, 0.4665], ["Si", 0.2443, 0.4733, 0.5564], ["Be", 0.1211, 0.4273, 0.4848], ["O", 0.2249, 0.7786, 0.6758], ["O", 0.3217, 0.613, 0.4859], ["O", 0.0311, 0.2816, 0.8327], ["O", 0.8477, 0.3764, 0.4317], ["O", 0.2429, 0.3867, 0.4623], ["Be", 0.0402, 0.0205, 0.8908], ["O", 0.3254, 0.5763, 0.6531], ["O", 0.7878, 0.5559, 0.776], ["Be", 0.8642, 0.3798, 0.938], ["O", 0.3098, 0.9597, 0.8911], ["Be", 0.9163, 0.9109, 0.6133], ["O", 0.8974, 0.1662, 0.7377], ["Be", 0.1804, 0.257, 0.6767], ["Be", 0.2659, 0.8581, 0.6416], ["Si", 0.2583, 0.4436, 0.8624], ["O", 0.5376, 0.5958, 0.6175], ["Be", 0.9878, 0.5539, 0.8802], ["O", 0.1054, 0.1124, 0.7713], ["Be", 0.9029, 0.5913, 0.8006], ["O", 0.7844, 0.0399, 0.939], ["O", 0.7972, 0.696, 0.5385], ["Si", 0.4429, 0.1505, 0.5663], ["O", 0.9603, 0.6884, 0.7722], ["O", 0.8082, 0.2008, 0.6077], ["Be", 0.7104, 0.5968, 0.9469], ["O", 0.6059, 0.8916, 0.9034], ["O", 0.9566, 0.7822, 0.4937], ["O", 0.5962, 0.8659, 0.5783], ["O", 0.5201, 0.2101, 0.601], ["O", 0.7709, 0.2748, 0.9224]]}, "structure_after_r2scan": {"lattice_angstrom": [[11.106, 0.0, 0.0], [0.0, 11.106, 0.0], [0.0, 0.0, 33.252]], "sites_fractional": [["Si", 0.0548, 0.0276, 0.4198], ["Ge", 0.2286, 0.2604, 0.4104], ["Si", 0.9587, 0.4634, 0.4202], ["Ge", 0.2578, 0.7759, 0.4062], ["Si", 0.4695, 0.9675, 0.4206], ["Ge", 0.7392, 0.2576, 0.4205], ["Si", 0.5273, 0.5121, 0.4135], ["Ge", 0.7177, 0.7341, 0.4164], ["Si", 0.0988, 0.381, 0.3721], ["Ge", 0.3868, 0.13, 0.3795], ["Si", 0.1266, 0.8951, 0.3686], ["Ge", 0.3759, 0.6179, 0.376], ["Si", 0.6252, 0.3731, 0.3726], ["Ge", 0.8757, 0.1149, 0.3851], ["Si", 0.6063, 0.8717, 0.3755], ["Ge", 0.8811, 0.6297, 0.3813], ["Si", 0.9915, 0.2379, 0.3348], ["Ge", 0.2579, 0.0155, 0.3316], ["Si", 0.002, 0.752, 0.335], ["Ge", 0.2417, 0.4984, 0.3339], ["Si", 0.5026, 0.2506, 0.3334], ["Ge", 0.7459, 0.9977, 0.3372], ["Si", 0.4971, 0.7444, 0.3329], ["Ge", 0.7534, 0.506, 0.3347], ["Si", 0.1223, 0.125, 0.2922], ["Ge", 0.3778, 0.375, 0.2922], ["Si", 0.1223, 0.625, 0.2922], ["Ge", 0.3778, 0.875, 0.2922], ["Si", 0.6223, 0.125, 0.2922], ["Ge", 0.8778, 0.375, 0.2922], ["Si", 0.6223, 0.625, 0.2922], ["Ge", 0.8778, 0.875, 0.2922], ["Si", 0.0027, 0.0, 0.2505], ["Ge", 0.2472, 0.25, 0.2505], ["Si", 0.0027, 0.5, 0.2505], ["Ge", 0.2472, 0.75, 0.2505], ["Si", 0.5027, 0.0, 0.2505], ["Ge", 0.7472, 0.25, 0.2505], ["Si", 0.5027, 0.5, 0.2505], ["Ge", 0.7472, 0.75, 0.2505], ["Si", 0.1223, 0.375, 0.2087], ["Ge", 0.3778, 0.125, 0.2087], ["Si", 0.1223, 0.875, 0.2087], ["Ge", 0.3778, 0.625, 0.2087], ["Si", 0.6223, 0.375, 0.2087], ["Ge", 0.8778, 0.125, 0.2087], ["Si", 0.6223, 0.875, 0.2087], ["Ge", 0.8778, 0.625, 0.2087], ["Si", 0.0027, 0.25, 0.167], ["Ge", 0.2472, 0.0, 0.167], ["Si", 0.0027, 0.75, 0.167], ["Ge", 0.2472, 0.5, 0.167], ["Si", 0.5027, 0.25, 0.167], ["Ge", 0.7472, 0.0, 0.167], ["Si", 0.5027, 0.75, 0.167], ["Ge", 0.7472, 0.5, 0.167], ["Si", 0.1223, 0.125, 0.1252], ["Ge", 0.3778, 0.375, 0.1252], ["Si", 0.1223, 0.625, 0.1252], ["Ge", 0.3778, 0.875, 0.1252], ["Si", 0.6223, 0.125, 0.1252], ["Ge", 0.8778, 0.375, 0.1252], ["Si", 0.6223, 0.625, 0.1252], ["Ge", 0.8778, 0.875, 0.1252], ["Si", 0.002, 0.995, 0.0848], ["Ge", 0.2488, 0.2536, 0.0813], ["Si", 0.0102, 0.4958, 0.0832], ["Ge", 0.2482, 0.7513, 0.0827], ["Si", 0.5031, 0.0023, 0.081], ["Ge", 0.7512, 0.244, 0.0843], ["Si", 0.5002, 0.5005, 0.0841], ["Ge", 0.7505, 0.7502, 0.0844], ["Si", 0.1298, 0.3806, 0.0364], ["Ge", 0.3819, 0.134, 0.0377], ["Si", 0.1113, 0.8697, 0.0417], ["Ge", 0.3828, 0.6275, 0.0411], ["Si", 0.6204, 0.3675, 0.0454], ["Ge", 0.8878, 0.1228, 0.0425], ["Si", 0.6299, 0.8721, 0.0405], ["Ge", 0.8915, 0.6311, 0.0453], ["Si", 0.0232, 0.2288, 0.0008], ["Ge", 0.2226, 0.0185, 0.0062], ["Si", 0.0122, 0.7296, 0.9963], ["Ge", 0.2437, 0.532, 0.994], ["Si", 0.5372, 0.236, 0.998], ["Ge", 0.7454, 0.0149, 0.997], ["Si", 0.54, 0.7198, 0.0032], ["Ge", 0.7527, 0.501, 0.0125], ["Be", 0.9857, 0.4449, 0.5475], ["O", 0.7746, 0.5985, 0.6046], ["Si", 0.2231, 0.9313, 0.8476], ["O", 0.5803, 0.6552, 0.7582], ["O", 0.8854, 0.3539, 0.5547], ["O", 0.5715, 0.4832, 0.8146], ["O", 0.9436, 0.9161, 0.7435], ["O", 0.0106, 0.6684, 0.8889], ["Be", 0.0152, 0.3226, 0.643], ["Si", 0.879, 0.6561, 0.5754], ["Si", 0.6262, 0.517, 0.7714], ["Be", 0.1542, 0.6953, 0.8768], ["Si", 0.4583, 0.7268, 0.7386], ["Si", 0.5499, 0.7429, 0.9136], ["Be", 0.6503, 0.734, 0.7215], ["O", 0.2876, 0.984, 0.7338], ["O", 0.7291, 0.0184, 0.8568], ["Be", 0.8483, 0.6059, 0.7359], ["Be", 0.1851, 0.0674, 0.7295], ["Si", 0.2547, 0.6332, 0.6897], ["O", 0.1448, 0.5547, 0.7081], ["O", 0.0681, 0.9508, 0.4614], ["Si", 0.0399, 0.4579, 0.7148], ["O", 0.5801, 0.1177, 0.906], ["O", 0.1395, 0.729, 0.4401], ["O", 0.6535, 0.1683, 0.7429], ["O", 0.9512, 0.4037, 0.8989], ["O", 0.1695, 0.7991, 0.844], ["Be", 0.4183, 0.2838, 0.6894], ["O", 0.1878, 0.4235, 0.8149], ["O", 0.2298, 0.5633, 0.8757], ["O", 0.3813, 0.7788, 0.6142], ["Be", 0.217, 0.2571, 0.5996], ["Be", 0.1046, 0.0385, 0.6495], ["O", 0.4926, 0.039, 0.7724], ["Si", 0.2278, 0.8813, 0.9258], ["O", 0.7636, 0.3211, 0.6963], ["O", 0.9362, 0.7724, 0.5969], ["O", 0.4071, 0.7695, 0.5357], ["O", 0.8942, 0.3841, 0.6344], ["O", 0.2559, 0.395, 0.597], ["Be", 0.6276, 0.3958, 0.6939], ["O", 0.9743, 0.1563, 0.899], ["Si", 0.873, 0.8014, 0.7624], ["O", 0.6706, 0.661, 0.9124], ["Si", 0.2903, 0.6958, 0.5211], ["Si", 0.616, 0.2568, 0.9142], ["Si", 0.0866, 0.8114, 0.4761], ["Si", 0.7614, 0.1855, 0.7123], ["Si", 0.6615, 0.5285, 0.6217], ["O", 0.4127, 0.8173, 0.7721], ["O", 0.9364, 0.773, 0.9583], ["O", 0.9147, 0.0523, 0.8085], ["Be", 0.57, 0.2888, 0.6234], ["Si", 0.029, 0.2847, 0.8829], ["Si", 0.6693, 0.004, 0.9016], ["O", 0.2261, 0.7378, 0.9201], ["O", 0.4875, 0.1525, 0.5206], ["Si", 0.5152, 0.3632, 0.8357], ["O", 0.9239, 0.9081, 0.874], ["Si", 0.8277, 0.0676, 0.6326], ["Si", 0.3541, 0.4592, 0.4795], ["Si", 0.9553, 0.0532, 0.7603], ["O", 0.2927, 0.1601, 0.5778], ["O", 0.4711, 0.4409, 0.4527], ["O", 0.786, 0.7412, 0.7271], ["O", 0.2852, 0.9326, 0.9668], ["O", 0.1298, 0.1498, 0.4314], ["O", 0.9091, 0.5188, 0.7041], ["O", 0.6943, 0.5083, 0.6691], ["Si", 0.049, 0.3999, 0.8072], ["Be", 0.9844, 0.7933, 0.9136], ["Si", 0.8183, 0.7959, 0.5053], ["O", 0.5361, 0.2995, 0.9533], ["Si", 0.5177, 0.1789, 0.7616], ["O", 0.9858, 0.564, 0.5671], ["Be", 0.3211, 0.6271, 0.913], ["O", 0.4209, 0.2286, 0.7305], ["Si", 0.3724, 0.958, 0.7712], ["Be", 0.5681, 0.1366, 0.4817], ["Be", 0.8218, 0.4361, 0.6752], ["O", 0.3586, 0.4148, 0.5262], ["O", 0.4006, 0.9827, 0.5747], ["O", 0.1865, 0.7937, 0.512], ["O", 0.9298, 0.2658, 0.9646], ["O", 0.1136, 0.6287, 0.9881], ["O", 0.5332, 0.3267, 0.6657], ["O", 0.9666, 0.0088, 0.6366], ["O", 0.0267, 0.4837, 0.4622], ["O", 0.2526, 0.6047, 0.5581], ["O", 0.1052, 0.2332, 0.6246], ["O", 0.084, 0.916, 0.9208], ["Be", 0.2778, 0.0271, 0.5938], ["O", 0.3823, 0.3838, 0.8536], ["Be", 0.4154, 0.6405, 0.6253], ["O", 0.3601, 0.8755, 0.4328], ["O", 0.1229, 0.4119, 0.5302], ["O", 0.5385, 0.7832, 0.7026], ["O", 0.6203, 0.611, 0.4301], ["O", 0.7908, 0.4813, 0.9587], ["O", 0.1691, 0.3263, 0.8862], ["O", 0.7892, 0.9139, 0.531], ["Be", 0.0611, 0.1154, 0.8172], ["O", 0.5356, 0.0235, 0.4577], ["O", 0.6631, 0.2244, 0.4645], ["O", 0.6282, 0.1236, 0.9943], ["O", 0.4395, 0.6803, 0.8925], ["O", 0.1401, 0.1105, 0.6883], ["Be", 0.7149, 0.9059, 0.569], ["O", 0.2954, 0.3102, 0.6673], ["O", 0.1219, 0.1314, 0.9843], ["O", 0.6771, 0.381, 0.6035], ["O", 0.7611, 0.0906, 0.6749], ["O", 0.8082, 0.8466, 0.8035], ["O", 0.5891, 0.4293, 0.7368], ["O", 0.0639, 0.3447, 0.6858], ["O", 0.7793, 0.9503, 0.6092], ["O", 0.9634, 0.5028, 0.8293], ["O", 0.503, 0.7712, 0.9602], ["Si", 0.4549, 0.841, 0.5752], ["O", 0.1142, 0.0376, 0.8508], ["Be", 0.8608, 0.1656, 0.9314], ["O", 0.5214, 0.2542, 0.8039], ["O", 0.5953, 0.3385, 0.8752], ["O", 0.0227, 0.4057, 0.7602], ["Si", 0.8424, 0.95, 0.8373], ["Be", 0.3011, 0.4237, 0.6413], ["Si", 0.8189, 0.3278, 0.5955], ["O", 0.2073, 0.9629, 0.6256], ["O", 0.3189, 0.527, 0.9488], ["O", 0.3549, 0.6348, 0.7252], ["O", 0.3032, 0.9853, 0.8123], ["O", 0.6454, 0.6161, 0.9911], ["O", 0.7394, 0.795, 0.4645], ["Si", 0.245, 0.4601, 0.5535], ["Be", 0.1225, 0.4156, 0.4823], ["O", 0.2186, 0.7614, 0.6727], ["O", 0.3182, 0.6029, 0.4835], ["O", 0.0179, 0.2688, 0.8308], ["O", 0.8468, 0.3766, 0.4304], ["O", 0.2436, 0.377, 0.4597], ["Be", 0.027, 0.0044, 0.8887], ["O", 0.3207, 0.5602, 0.6514], ["O", 0.7744, 0.5401, 0.774], ["Be", 0.8553, 0.37, 0.9376], ["O", 0.2981, 0.9481, 0.8893], ["Be", 0.9101, 0.8917, 0.612], ["O", 0.8857, 0.1534, 0.7359], ["Be", 0.1691, 0.2411, 0.6723], ["Be", 0.2646, 0.8383, 0.6388], ["Si", 0.2478, 0.429, 0.8602], ["O", 0.5294, 0.5762, 0.6132], ["Be", 0.9768, 0.5406, 0.8789], ["O", 0.0928, 0.0968, 0.7687], ["Be", 0.8885, 0.5771, 0.7989], ["O", 0.7773, 0.0299, 0.9385], ["O", 0.798, 0.6817, 0.5352], ["Si", 0.4404, 0.1332, 0.5643], ["O", 0.9446, 0.675, 0.7704], ["O", 0.8133, 0.1846, 0.6047], ["Be", 0.7069, 0.5901, 0.9469], ["O", 0.5998, 0.8795, 0.9021], ["O", 0.958, 0.7727, 0.4919], ["O", 0.5941, 0.8496, 0.5773], ["O", 0.5197, 0.187, 0.5996], ["O", 0.7609, 0.2655, 0.9219]]}, "definitions": "The barrier for holes is the channel's valence edge less the insulator's, and that for electrons is the insulator's conduction edge less the channel's. By our own rule, the glass's valence edge passes over one filled level for every 20 anions, which in oxides usually puts it 0.2 to 0.7 eV under the highest, and with nitrogen can put it further. Its conduction edge passes over up to as many empty levels that are spread over fewer than ten atoms.", "run_times": ["r²SCAN and HSE06 on the channel's crystal in our DFT code (8 atoms): 40 s on 16 vCPUs (AMD EPYC).", "melt, quench and vibrations of the glass with PET-MAD, 6 runs (130 atoms): 3,384 to 3,526 s each on 4 vCPUs (AMD EPYC).", "r²SCAN relaxation of the glass in our DFT code, 6 runs (130 atoms): 120 to 765 s each on 16 vCPUs (AMD EPYC, Intel Xeon).", "levels of the glass in our DFT code, once with HSE06 and twice with dielectric-dependent PBE0, 6 runs (130 atoms): 273 to 659 s each on 16 vCPUs (AMD EPYC, Intel Xeon).", "melt and quench of the insulator on the channel with PET-MAD, 10 runs (254 atoms): 1,217 to 1,879 s each on 16 vCPUs (AMD EPYC).", "r²SCAN relaxation of the stack in our DFT code, 10 runs (254 atoms): 165 to 442 s each on 16 vCPUs (AMD EPYC, Intel Xeon)."]}